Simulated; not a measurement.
{"formula": "Zn2GaCr3Te8", "space_group": "R-3m", "property": "magnetic moments under pressure", "method": {"name": "r²SCAN+rVV10, from cells of slightly less and more volume with the shape and atoms relaxed, at 0 K", "program": "dft", "known_error": "In our tests of r²SCAN on three strongly magnetic metals, the net moment's fall with pressure was within 12% of the measured one in two of them, but three times too small in YFe₂, and in 29 crystals whose d ln m/d ln V was 1 or more, another meta-GGA found no magnetic order in half, and typically differed by a factor of two in the rest."}, "notes": ["The remaining notes are on the crystal's structure and ground state.", "The ground state's band edges weren't searched for again with spin–orbit coupling, so its gap with that may be too wide. The ground state's two gaps alone don't show whether spin–orbit coupling has inverted the bands.", "r²SCAN+rVV10 can give a metal moments that are too large, or that the real one lacks, and can choose the wrong order."], "caution": "Some of these results are doubtful; see the notes after them.", "structure": {"cell": {"a": 8.078, "c": 19.641}, "sites": [["Zn", "6c", 0, 0, 0.377], ["Ga", "3a", 0, 0, 0], ["Cr", "9d", 0.5, 0, 0.5], ["Te", "6c", 0, 0, 0.2417], ["Te", "18h", 0.156, 0.844, 0.0884]], "relaxed_in": "r²SCAN+rVV10", "starting_structure": "a calculated one, made by putting other elements into a structure from the Materials Project or the Crystallography Open Database and relaxing it with the learned potential PET-OMat"}, "values": {"log_moment_slope_with_log_volume": 0.59, "hydrostatic_bulk_modulus_GPa": 58.9}, "ground_state": {"method": "r²SCAN+rVV10", "program": "dft", "energy_above_hull_meV_per_atom": 37, "magnetic_order": "antiferromagnetic"}, "notes_on_the_results": {"notes": ["With 2% less and more volume (steps of 0.02 in ln V), and the shape and atoms relaxed, in the same magnetic order, the pressure changes by +1.23 and −1.12 GPa, which is a bulk modulus of 58.9 GPa. Each 1% of volume changes a by 0.34% and c by 0.31%.", "The integral of the spin density's size, which is 0.85 μB per atom, changes by −1.17% when squeezed and by +1.19% when stretched, so d ln m/d ln V is 0.59.", "Spin–orbit coupling may invert the bands, and these values, which leave it out, could then be far off.", "The remaining notes are on the crystal's structure and ground state.", "The ground state's bands, in r²SCAN+rVV10, touch or overlap only slightly, and that functional can close a real gap."]}, "run_times": {"this_property": ["r²SCAN+rVV10 relaxation in a fixed cell, 5 runs (28 atoms, 108 k-points, spin-polarised): from 48 s (1 step) to 77 s (3 steps) on 16 vCPUs (AMD EPYC), summing to 5.3 min."]}}